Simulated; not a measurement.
{"formula": "Li2PbGeS4", "space_group": "I-42m", "property": "an insulator's quasiparticle gap, as photoemission measures it", "method": {"name": "G₀W₀, starting from the crystal as relaxed in r²SCAN", "program": "dft", "settings": {"start": "PBE"}, "as_run": ["G₀W₀ from PBE, by the DFT code, on the structure that r²SCAN relaxed in the DFT code, with the screening's full dependence on frequency and without spin–orbit coupling or phonons."], "by_quantity": ["band gap, least direct gap: G₀W₀ from PBE"], "in_general": "One step of many-body perturbation theory corrects a starting functional's band edges for screened exchange and correlation. Excitons, phonons and spin–orbit coupling, which usually lower absorption edges, are left out. Started from r²SCAN it averaged 0.1 eV above 24 simple solids' measured gaps, and started from HSE06 0.3, scattering by 0.2. From r²SCAN, shallow filled d levels left gaps too narrow, by 1.4 eV in CuCl and 0.5 in ZnO, probably partly because our basis is incomplete. The DFT code calculates the quasiparticle levels. Our own scripts extrapolate them in plane waves and k-points, interpolate the corrections onto the crystal's denser bands, and for heavy atoms may estimate spin–orbit coupling from its effect in r²SCAN.", "caveats": ["One step of GW depends on its start. From PBE it usually leaves gaps too narrow, most with shallow filled d levels, or where it more than doubles PBE's gap."]}, "notes": ["G₀W₀ from PBE, by the DFT code, on the structure that r²SCAN relaxed in the DFT code, with the screening's full dependence on frequency and without spin–orbit coupling or phonons."], "caution": "Some of these results are doubtful; see the notes after them.", "values": {"band_gap_by_G₀W₀_from_PBE_in_eV": 3.29, "least_direct_gap_by_G₀W₀_from_PBE_in_eV": 3.36, "excess_of_the_least_direct_gap_over_the_band_gap_by_G₀W₀_from_PBE_in_eV": 0.06}, "structure": {"cell": {"a": 6.523, "c": 7.871}, "sites": [["Li", "4d", 0, 0.5, 0.25], ["Pb", "2a", 0, 0, 0], ["Ge", "2b", 0, 0, 0.5], ["S", "8i", 0.197, 0.197, 0.3388]], "relaxed_in": "r²SCAN", "starting_structure": "a measured one from the Crystallography Open Database"}, "notes_on_the_results": {"notes": ["Band gap by G₀W₀: 3.29 eV, indirect, from the zone-boundary point k = (0.5, 0, 0.5) to a point near k = (0.29, 0.29, 0.57). The least direct gap is 3.36 eV, at a point near k = (0.67, 0, 0.19). Here k is in the reciprocal axes of the conventional cell.", "In PBE, G₀W₀'s two edge states lie 2.25 eV apart. With bare exact exchange in place of PBE's exchange and correlation they would lie 8.7 eV apart, so screening takes back 5.4 eV. The quasiparticles' weights Z are 0.75 at the top and 0.78 at the bottom.", "Convergence: 32 k-points, with the screening and the empty bands cut off at 100 eV, give an unconverged 3.15 eV. Extrapolating the mesh, from 16 and 32 points, changes that by +0.05 eV. Extrapolating the basis, by runs with harder PAW files and cutoffs of up to 260 eV on a coarser mesh, and by a remainder that is fitted to higher cutoffs in small cells, changes it by +0.09 eV. An edge lies between the mesh's points, where the correction is interpolated. The numerical error is about ±0.08 eV, mostly from the basis.", "Spin–orbit coupling narrows r²SCAN's gap by 0.89 eV."], "on_the_method": {"caveats": ["An edge lies between the mesh's points, where the correction is interpolated. The numerical error is about ±0.08 eV, mostly from the basis."], "uncertainty_of_the_calculation": {"band gap": "0.08 eV"}}}, "run_times": {"this_calculation": ["G₀W₀@PBE quasiparticle energies with their ground state, 6 runs (8 atoms): from 26 s (4 k-points, 409 bands, 100 eV screening cutoff) to 18 min (4 k-points, 1,627 bands, 260 eV screening cutoff) on 4 vCPUs (Intel Xeon), summing to 26 min.", "r²SCAN single point with band energies, 2 runs (8 atoms, 75 k-points): 7 s (bands at 5 k-points) and 7 s (bands at 4 k-points) on 4 vCPUs (Intel Xeon).", "r²SCAN+SOC single point with band energies (8 atoms, 75 k-points, with a search for the band edges over many further k-points): 22 s on 16 vCPUs (AMD EPYC).", "Together these used 1.8 vCPU-hours."]}}